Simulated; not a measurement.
{"subject": "A step of wet etching: the Si–N bond of Si(OSi(OH)₃)(OH)₂–NHSiH₃, attacked in water by OH⁻ with N(CH₃)₄⁺, with 3 further water molecules", "context": "The cluster is a free molecule that stands for one site of nitride with silica on it, with no lattice to hold it. The etchant is met in concentrated TMAH. Clusters and etchants are crossed systematically, so this needn't be a workable etch, and one step's rate isn't a film's etch rate.", "cluster_smiles": "O[Si](O)(O)O[Si:1](O)(O)[NH:2][SiH3]", "etchant_smiles": "[OH-:3].C[N+](C)(C)C", "numbered_atoms": "1 is the centre, 2 leaves it, and 3 or an atom like it attacks. Protons on N, O, S and halogens are free to move, so the names are of the starting forms.", "total_charge": 0, "method": {"search": "A learned potential (OrbMol-v2), with a correction for the solvent that we fitted to DFT, searched at random for the complexes, intermediates and saddles, with protons passing directly or by way of the other molecules. It kept only paths on which the named etchant breaks the named bond, though a water may bind the centre too, and which leave the cluster's other bonds whole. So an attack by another of the molecules, on another bond or on a capping group may be faster. Most of that search ran on a quicker network that we taught to copy the potential, which then refined the lowest. All structures are closed shells, so no path by way of radicals, or of the solid's own electrons and holes, was searched.", "structures_and_vibrations": "B3LYP-D4 in PySCF, in a C-PCM continuum of water with SMD's radii (but at least 2 Å for metals), then converged the lowest candidates, followed each saddle downhill to both its ends by relaxations in short steps, and gave the vibrations, by differences of its forces. Its basis is def2-SVP on H to F, and def2-TZVP on heavier atoms without the main groups' f functions, with diffuse functions on N, chalcogens and halogens. Every structure, vibration and energy here is from DFT or beyond. ", "energies": "Final energies are single points by PySCF, in the def2-TZVPD basis with density fitting, in SMD's continuum of water at 25 °C, with SMD18's radii for Br and I and at least 2 Å for each metal. Elements past Kr have def2's scalar-relativistic core potentials, and there is no other relativity, no spin–orbit coupling and no counterpoise correction. The second continuum is C-PCM, with 1.2 times the van der Waals radii (1.32 Å for H, and at least 2.4 Å for metals) and no surface tensions. The values in a vacuum are on the same structures. There most ions with two or more negative charges don't bind their last electrons, which only the basis holds in. CCSD(T) is a composite estimate of its basis limit in a vacuum, with ωB97M-V's solvation energy added: Hartree–Fock in quadruple zeta, MP2's correlation extrapolated from triple and quadruple zeta (both by PySCF), and Psi4's DLPNO-CCSD(T) less its local MP2 in triple zeta, with its normal cut-offs, but for a tight one on pairs and looser ones on triples. The bases are jun-cc-pV(n+d)Z for H, B to F and Al to Cl, cc-pwCVnZ for the d block, and aug-cc-pwCVnZ less its highest diffuse shell for the heavier p block, with core potentials from Cu on. The d block's outer cores and the heavier p block's d shells are correlated, and other cores are frozen. On 14 small reactions of ours, the local approximation was 0.014 eV (0.6% of their mean size) from canonical CCSD(T) on average, and at most 0.04 eV (3%), and bound every complex a little too weakly.", "charges_and_bond_orders": "Charges, Wiberg's bond orders (both in intrinsic atomic orbitals) and frontier levels are ωB97M-V's in SMD. Atoms are numbered by their lines in that point's own structure, and angles are in degrees.", "free_energies": "A free energy adds to each method's energy the zero-point and thermal terms of a rigid rotor and harmonic oscillator, with Grimme's free-rotor entropy for soft modes, at 1 mol/L. Each state is the lowest arrangement that was found for it, with no symmetry number or entropy of conformers, so values are for one bond. Changes of conformer and of hydrogen bonds, the moves of protons away from an intermediate's centre or within the reactants' and products' complexes, and a metal's uptake of water are all taken to be fast.", "barriers_and_rates": "The barrier is the largest rise in free energy along the path, from the separate reactants, their complex, or any intermediate that is reached before that rise's top. B3LYP-D4, with estimated thermal terms, judges which minima off the path are so reached. But where such a minimum seemed deep enough to raise the barrier, and its way in lay within about 30 kJ/mol of that top, ωB97M-V at 25 °C settles it for all methods. Every method's barrier is along the path that is lowest by ωB97M-V, which needn't be its own lowest. Rates are Eyring's, with no tunnelling or recrossing. The continuum is that of pure water at 25 °C at every temperature, which is a rough stand-in for a hot or concentrated bath, and its own entropy is counted in the energy. Bringing molecules together costs a gas's entropy here, so a barrier from the separate reactants probably grows too fast with temperature, by roughly 15 kJ/mol in 100 K, and these rates give no reliable activation energy."}, "known_errors": "These calculations missed their check against measurements, in every method. On 31 measured rates of molecules in water, ωB97M-V's barriers are 13 kJ/mol (17%) off on average, which is over a hundredfold in rate. It orders 49 of 53 clearly different pairs of molecules' rates rightly, but its differences are about as far off as the measured ones are large. Against 19 etch rates of Si, Ge and their compounds, each taken as one site's barrier, it's 27 kJ/mol (30%) off, and orders only 16 of 21 clear pairs rightly, so it doesn't predict selectivities. Its 22 activation energies are 30 kJ/mol (51%) too low on average. No molecule tested an oxidation, fluoride's attack on Si, or any bond of Si or Ge but Si–O, and nothing tested HfO₂, ZrO₂, a low-k film or any III–V compound but AlN. For Si–N bonds, ωB97M-V's barriers are 38 kJ/mol (40%) too low on average against six etch rates of silicon nitride, and they wrongly make it faster than silica in dilute HF. Water's own path also runs in such a bath, so a barrier above water's doesn't mean that this etchant slows the step. In our own tests, three new searches in place of the one, with an earlier and less thorough way of following them up, moved 102 barriers by 4 kJ/mol (6%) on average, 13 of them by over 10, and by at most 26. Converging and vibrating the structures again in a triple-zeta basis on every atom moved 21 smaller cases' barriers by 1.2 kJ/mol (1.4%) on average, and by at most 4. The forces leave out the grid's response. Adding it, on a finer grid, moved 34 structures' free energies by 0.3 kJ/mol on average (0.4% of a typical barrier), and by at most 3.", "separate_reactants": {"about": "The zero of every level is the cluster alone at 1 mol/L, and the etchant together with its waters at 1 mol/L, each in the continuum. That leaves out the coming together of C₄H₁₂N⁺ and OH⁻ from a dilute bath, whose free energy is +6 kJ/mol by ωB97M-V at 1 mol/L, from three waters round each.", "cluster": {"centre": "Si6", "centre's_charge": 1.92, "centre's_neighbours": [{"atoms": "Si6–N9", "group": "NH(Si), which leaves", "length_ang": 1.702, "bond_order": 0.79, "charge": -1.21, "hydrogen_bonds_accepted": 0}, {"atoms": "Si6–O5", "group": "O(Si)", "length_ang": 1.635, "bond_order": 0.68, "charge": -1.02, "hydrogen_bonds_accepted": 0, "angle_from_the_leaving_atom": 104}, {"atoms": "Si6–O7", "group": "OH", "length_ang": 1.637, "bond_order": 0.76, "charge": -0.91, "hydrogen_bonds_accepted": 0, "angle_from_the_leaving_atom": 115}, {"atoms": "Si6–O8", "group": "OH", "length_ang": 1.64, "bond_order": 0.75, "charge": -0.91, "hydrogen_bonds_accepted": 0, "angle_from_the_leaving_atom": 115}], "highest_filled_eV": -9.941, "lowest_empty_eV": 0.56, "imaginary_modes_counted_as_real_per_cm": ["16i"]}, "etchant_with_its_waters": {"molecules": "C₄H₁₂N⁺ + OH⁻ + 3 H₂O", "highest_filled_eV": -9.823}}, "mechanism": "associative: the centre takes a new group, and the bond breaks afterwards", "lowest_path_found": [{"point": "the reactants' complex", "molecules": "Si₃H₈NO₆⁻ + C₄H₁₂N⁺ + 4 H₂O", "free_energy_at_25_C_kJ_per_mol": {"ωB97M-V": -36.1, "PBE0-D3(BJ)": -38.9, "r²SCAN-D4": -41.5, "LC-ωPBE-D3(BJ)": -31.9, "ωB97M-V in C-PCM": -47.9}, "energy_without_thermal_terms_by_ωB97M-V_kJ_per_mol": -120.3, "centre": "Si6", "centre's_charge": 1.88, "centre's_neighbours": [{"atoms": "Si6–N9", "group": "NH(Si), which leaves", "length_ang": 1.706, "bond_order": 0.78, "charge": -1.2, "hydrogen_bonds_accepted": 0}, {"atoms": "Si6–O5", "group": "O(Si)", "length_ang": 1.638, "bond_order": 0.71, "charge": -1.02, "hydrogen_bonds_accepted": 0, "angle_from_the_leaving_atom": 112}, {"atoms": "Si6–O7", "group": "OH", "length_ang": 1.643, "bond_order": 0.76, "charge": -0.94, "hydrogen_bonds_accepted": 0, "angle_from_the_leaving_atom": 109}, {"atoms": "Si6–O8", "group": "OH", "length_ang": 1.639, "bond_order": 0.75, "charge": -0.94, "hydrogen_bonds_accepted": 0, "angle_from_the_leaving_atom": 105}]}, {"point": "saddle 1", "what": "Between the two ends of its descents, Si6–O18 forms and H20 moves from O18 to O1.", "unstable_mode_per_cm": "465i", "that_mode_mostly_changes": ["O1–H20", "O18–H20"], "free_energy_at_25_C_kJ_per_mol": {"ωB97M-V": 12.3, "PBE0-D3(BJ)": 11.1, "r²SCAN-D4": 7.1, "LC-ωPBE-D3(BJ)": 14.5, "ωB97M-V in C-PCM": 3.1}, "energy_without_thermal_terms_by_ωB97M-V_kJ_per_mol": -77.9, "centre": "Si6", "centre's_charge": 1.82, "centre's_neighbours": [{"atoms": "Si6–N9", "group": "NH(Si), which leaves", "length_ang": 1.727, "bond_order": 0.76, "charge": -1.18, "hydrogen_bonds_accepted": 0}, {"atoms": "Si6–O5", "group": "O(Si)", "length_ang": 1.664, "bond_order": 0.69, "charge": -1.03, "hydrogen_bonds_accepted": 0, "angle_from_the_leaving_atom": 122}, {"atoms": "Si6–O7", "group": "OH", "length_ang": 1.728, "bond_order": 0.62, "charge": -0.95, "hydrogen_bonds_accepted": 0, "angle_from_the_leaving_atom": 93}, {"atoms": "Si6–O8", "group": "OH", "length_ang": 1.699, "bond_order": 0.66, "charge": -0.88, "hydrogen_bonds_accepted": 1, "angle_from_the_leaving_atom": 122}, {"atoms": "Si6–O18", "group": "OH₂", "length_ang": 1.996, "bond_order": 0.34, "charge": -0.76, "hydrogen_bonds_accepted": 0, "angle_from_the_leaving_atom": 84}], "other_changing_bonds": [{"atoms": "O1–H20", "length_ang": 1.284, "bond_order": 0.35}, {"atoms": "O18–H20", "length_ang": 1.145, "bond_order": 0.48}]}, {"point": "intermediate 1", "what": "an adduct", "molecules": "Si₃H₁₀NO₇⁻ + C₄H₁₂N⁺ + 3 H₂O", "free_energy_at_25_C_kJ_per_mol": {"ωB97M-V": -8.4, "PBE0-D3(BJ)": -5.3, "r²SCAN-D4": -7.5, "LC-ωPBE-D3(BJ)": -4.9, "ωB97M-V in C-PCM": -20.8}, "energy_without_thermal_terms_by_ωB97M-V_kJ_per_mol": -103.8, "centre": "Si6", "centre's_charge": 1.82, "centre's_neighbours": [{"atoms": "Si6–N9", "group": "NH(Si), which leaves", "length_ang": 1.765, "bond_order": 0.68, "charge": -1.16, "hydrogen_bonds_accepted": 1}, {"atoms": "Si6–O5", "group": "O(Si)", "length_ang": 1.749, "bond_order": 0.54, "charge": -1.04, "hydrogen_bonds_accepted": 0, "angle_from_the_leaving_atom": 90}, {"atoms": "Si6–O7", "group": "OH", "length_ang": 1.703, "bond_order": 0.65, "charge": -0.87, "hydrogen_bonds_accepted": 1, "angle_from_the_leaving_atom": 121}, {"atoms": "Si6–O8", "group": "OH", "length_ang": 1.786, "bond_order": 0.55, "charge": -0.95, "hydrogen_bonds_accepted": 0, "angle_from_the_leaving_atom": 91}, {"atoms": "Si6–O18", "group": "OH", "length_ang": 1.711, "bond_order": 0.66, "charge": -0.88, "hydrogen_bonds_accepted": 1, "angle_from_the_leaving_atom": 120}]}, {"point": "saddle 2", "what": "Between the two ends of its descents, H20 moves from O1 to N9.", "unstable_mode_per_cm": "810i", "that_mode_mostly_changes": ["N9–H20", "O1–H20"], "free_energy_at_25_C_kJ_per_mol": {"ωB97M-V": 17.3, "PBE0-D3(BJ)": 12.3, "r²SCAN-D4": 6.7, "LC-ωPBE-D3(BJ)": 18.6, "ωB97M-V in C-PCM": 6.5}, "energy_without_thermal_terms_by_ωB97M-V_kJ_per_mol": -67.8, "centre": "Si6", "centre's_charge": 1.83, "centre's_neighbours": [{"atoms": "Si6–N9", "group": "NH(Si), which leaves", "length_ang": 1.916, "bond_order": 0.5, "charge": -1.08, "hydrogen_bonds_accepted": 1}, {"atoms": "Si6–O5", "group": "O(Si)", "length_ang": 1.685, "bond_order": 0.65, "charge": -1.03, "hydrogen_bonds_accepted": 0, "angle_from_the_leaving_atom": 92}, {"atoms": "Si6–O7", "group": "OH", "length_ang": 1.691, "bond_order": 0.69, "charge": -0.92, "hydrogen_bonds_accepted": 0, "angle_from_the_leaving_atom": 87}, {"atoms": "Si6–O8", "group": "OH", "length_ang": 1.762, "bond_order": 0.59, "charge": -0.95, "hydrogen_bonds_accepted": 0, "angle_from_the_leaving_atom": 175}, {"atoms": "Si6–O17", "group": "OH", "length_ang": 1.706, "bond_order": 0.64, "charge": -0.88, "hydrogen_bonds_accepted": 1, "angle_from_the_leaving_atom": 86}], "other_changing_bonds": [{"atoms": "O1–H20", "length_ang": 1.158, "bond_order": 0.48}, {"atoms": "N9–H20", "length_ang": 1.368, "bond_order": 0.36}]}, {"point": "intermediate 2", "what": "an adduct", "molecules": "Si₃H₁₀NO₇⁻ + C₄H₁₂N⁺ + 3 H₂O", "free_energy_at_25_C_kJ_per_mol": {"ωB97M-V": -6.0, "PBE0-D3(BJ)": -4.4, "r²SCAN-D4": -8.1, "LC-ωPBE-D3(BJ)": -3.9, "ωB97M-V in C-PCM": -10.9}, "energy_without_thermal_terms_by_ωB97M-V_kJ_per_mol": -102.2, "centre": "Si6", "centre's_charge": 1.86, "centre's_neighbours": [{"atoms": "Si6–N9", "group": "NH₂(Si), which leaves", "length_ang": 2.056, "bond_order": 0.37, "charge": -0.94, "hydrogen_bonds_accepted": 0}, {"atoms": "Si6–O5", "group": "O(Si)", "length_ang": 1.657, "bond_order": 0.69, "charge": -1.03, "hydrogen_bonds_accepted": 0, "angle_from_the_leaving_atom": 88}, {"atoms": "Si6–O7", "group": "OH", "length_ang": 1.675, "bond_order": 0.71, "charge": -0.92, "hydrogen_bonds_accepted": 0, "angle_from_the_leaving_atom": 83}, {"atoms": "Si6–O8", "group": "OH", "length_ang": 1.728, "bond_order": 0.63, "charge": -0.95, "hydrogen_bonds_accepted": 0, "angle_from_the_leaving_atom": 174}, {"atoms": "Si6–O17", "group": "OH", "length_ang": 1.69, "bond_order": 0.66, "charge": -0.88, "hydrogen_bonds_accepted": 1, "angle_from_the_leaving_atom": 84}]}, {"point": "saddle 3", "what": "Between the two ends of its descents, Si6–N9 breaks.", "unstable_mode_per_cm": "186i", "that_mode_mostly_changes": ["Si6–N9"], "free_energy_at_25_C_kJ_per_mol": {"ωB97M-V": -6.1, "PBE0-D3(BJ)": -1.6, "r²SCAN-D4": -7.5, "LC-ωPBE-D3(BJ)": 0.4, "ωB97M-V in C-PCM": -11.9}, "energy_without_thermal_terms_by_ωB97M-V_kJ_per_mol": -94.7, "note": "By ωB97M-V, with the thermal terms, it lies under a neighbouring minimum, and so is no barrier from that side.", "centre": "Si6", "centre's_charge": 1.89, "centre's_neighbours": [{"atoms": "Si6–N9", "group": "NH₂(Si), which leaves", "length_ang": 2.436, "bond_order": 0.19, "charge": -0.97, "hydrogen_bonds_accepted": 0}, {"atoms": "Si6–O5", "group": "O(Si)", "length_ang": 1.628, "bond_order": 0.73, "charge": -1.02, "hydrogen_bonds_accepted": 0, "angle_from_the_leaving_atom": 82}, {"atoms": "Si6–O7", "group": "OH", "length_ang": 1.654, "bond_order": 0.73, "charge": -0.9, "hydrogen_bonds_accepted": 0, "angle_from_the_leaving_atom": 78}, {"atoms": "Si6–O8", "group": "OH", "length_ang": 1.688, "bond_order": 0.68, "charge": -0.94, "hydrogen_bonds_accepted": 0, "angle_from_the_leaving_atom": 174}, {"atoms": "Si6–O17", "group": "OH", "length_ang": 1.668, "bond_order": 0.69, "charge": -0.87, "hydrogen_bonds_accepted": 1, "angle_from_the_leaving_atom": 80}]}, {"point": "the products' complex", "molecules": "Si₂H₅O₇⁻ + C₄H₁₂N⁺ + SiH₅N + 3 H₂O", "free_energy_at_25_C_kJ_per_mol": {"ωB97M-V": -59.8, "PBE0-D3(BJ)": -63.6, "r²SCAN-D4": -67.7, "LC-ωPBE-D3(BJ)": -58.5, "ωB97M-V in C-PCM": -64.6}, "energy_without_thermal_terms_by_ωB97M-V_kJ_per_mol": -142.3, "centre": "Si6", "centre's_charge": 1.91, "centre's_neighbours": [{"atoms": "Si6–N9", "group": "NH₂(Si), which leaves", "length_ang": 3.809, "bond_order": 0, "charge": -0.99, "hydrogen_bonds_accepted": 1}, {"atoms": "Si6–O5", "group": "O(Si)", "length_ang": 1.638, "bond_order": 0.7, "charge": -1.03, "hydrogen_bonds_accepted": 0}, {"atoms": "Si6–O7", "group": "OH", "length_ang": 1.641, "bond_order": 0.75, "charge": -0.94, "hydrogen_bonds_accepted": 0}, {"atoms": "Si6–O8", "group": "OH", "length_ang": 1.637, "bond_order": 0.75, "charge": -0.94, "hydrogen_bonds_accepted": 0}, {"atoms": "Si6–O17", "group": "OH", "length_ang": 1.621, "bond_order": 0.79, "charge": -0.94, "hydrogen_bonds_accepted": 0}]}], "barrier": {"at_25_C_kJ_per_mol": {"ωB97M-V": 53.4, "PBE0-D3(BJ)": 51.2, "r²SCAN-D4": 48.7, "LC-ωPBE-D3(BJ)": 50.5, "ωB97M-V in C-PCM": 54.5}, "range_over_the_methods_kJ_per_mol": 5.8, "that_range_as_percent_of_ωB97M-V's_barrier": 11, "by_ωB97M-V_it_runs": "from the reactants' complex to saddle 2", "its_parts_by_ωB97M-V_kJ_per_mol": {"energy_in_a_vacuum": 53.0, "the_continuum": -0.5, "zero_point_energy": -3.1, "thermal_enthalpy": -4.9, "minus_T_times_entropy": 9.0}, "the_same_rise_by_the_structures'_B3LYP-D4_kJ_per_mol": 68.9}, "rates": [{"celsius": 25, "barrier_by_ωB97M-V_kJ_per_mol": 53.4, "log10_of_the_rate_per_second_with_1_mol_per_L_of_etchant_with_its_parts_together": {"ωB97M-V": 3.4, "PBE0-D3(BJ)": 3.8, "r²SCAN-D4": 4.3, "LC-ωPBE-D3(BJ)": 3.9, "ωB97M-V in C-PCM": 3.3}}, {"celsius": 80, "barrier_by_ωB97M-V_kJ_per_mol": 54.6, "log10_of_the_rate_per_second_with_1_mol_per_L_of_etchant_with_its_parts_together": {"ωB97M-V": 4.8, "PBE0-D3(BJ)": 5.1, "r²SCAN-D4": 5.4, "LC-ωPBE-D3(BJ)": 5.2, "ωB97M-V in C-PCM": 4.6}}], "net_reaction": {"about": "That bond's reaction with the neutral reagent, between separate molecules in the continuum with no explicit water, each at 1 mol/L but for water, which is pure. Against eight measured equilibria, ωB97M-V's net reactions are 28 kJ/mol (109%) too favourable for the four in which HF replaces a borate's OH, and 6 (47%) off on average for the rest.", "smiles": "O + O[Si](O)(O)O[Si](O)(O)N[SiH3] >> N[SiH3] + O[Si](O)(O)O[Si](O)(O)O", "free_energy_at_25_C_kJ_per_mol": {"ωB97M-V": -32.7, "PBE0-D3(BJ)": -29.1, "r²SCAN-D4": -35.7, "LC-ωPBE-D3(BJ)": -27.0, "CCSD(T)": -32.6, "ωB97M-V in C-PCM": -38.5}, "energy_without_thermal_terms_by_ωB97M-V_kJ_per_mol": -17.8}, "other_saddles_or_held_points": {"about": "These are the structures' own B3LYP-D4 energies, with no thermal terms, above the reactants' complex. None is on the paths above.", "list": [{"between": ["the reactants' complex", "the products' complex"], "is_a_saddle": true, "energy_kJ_per_mol": 78.5, "changing_bonds_ang": ["O–H 1.28", "Si–N 2.02", "Si–O 1.92", "O–H 1.15"]}]}, "starts_in_the_search": 9210, "series": ["Si(OH)₂R–NHSiH₃, in which what changes is the group R on the centre", "Si(OSi(OH)₃)(OH)₂–NHSiH₃ with each etchant"], "structures_ang": {"the separate cluster": ["O -2.575 -1.842 -0.080", "Si -1.360 -1.075 -0.852", "O -0.640 -1.980 -2.007", "O -1.985 0.238 -1.595", "O -0.277 -0.688 0.290", "Si 0.190 0.273 1.528", "O 0.645 -0.624 2.820", "O -1.072 1.108 2.158", "N 1.421 1.245 0.867", "Si 2.025 1.239 -0.762", "H -3.312 -2.202 -0.596", "H -0.121 -2.755 -1.745", "H -1.404 0.783 -2.149", "H 1.427 -1.189 2.734", "H -1.462 1.815 1.622", "H 1.875 1.906 1.500", "H 2.972 2.371 -0.892", "H 2.731 -0.025 -1.098", "H 0.921 1.402 -1.743"], "the reactants' complex": ["O -2.731 -1.683 2.105", "Si -1.966 -0.519 1.201", "O -1.069 0.363 2.259", "O -2.948 0.370 0.309", "O -0.948 -1.410 0.260", "Si -0.792 -2.102 -1.215", "O -2.187 -2.894 -1.569", "O -0.419 -0.959 -2.329", "N 0.501 -3.214 -1.274", "Si 1.978 -3.118 -2.174", "O -1.715 1.355 -1.838", "C 2.252 -0.538 1.321", "N 2.600 0.774 0.682", "C 1.600 1.094 -0.388", "C 2.581 1.853 1.723", "C 3.968 0.688 0.076", "O -4.326 -1.233 -1.281", "O -3.483 2.859 0.972", "O -0.862 3.029 1.703", "H -3.342 -1.370 2.788", "H -0.925 1.319 2.046", "H -3.888 -0.580 -0.655", "H -3.026 -2.371 -1.472", "H -2.390 1.534 -2.509", "H 0.377 -4.076 -0.742", "H 2.808 -4.288 -1.793", "H 1.758 -3.152 -3.644", "H 2.729 -1.873 -1.874", "H -2.223 1.033 -1.034", "H 2.274 -1.315 0.549", "H 1.248 -0.457 1.750", "H 2.993 -0.750 2.100", "H 1.621 0.294 -1.135", "H 1.874 2.053 -0.842", "H 0.608 1.158 0.068", "H 2.830 2.806 1.241", "H 1.577 1.897 2.160", "H 3.323 1.607 2.492", "H 3.962 -0.105 -0.681", "H 4.687 0.454 0.870", "H 4.206 1.654 -0.384", "H -5.069 -1.606 -0.784", "H -1.800 3.111 1.391", "H -3.339 1.897 0.711", "H -3.730 3.312 0.152", "H -0.319 3.172 0.914", "H -0.856 -0.072 -2.222"], "saddle 1": ["O 1.312 -1.610 1.952", "Si -0.068 -2.117 1.284", "O -1.416 -1.528 2.001", "O -0.275 -3.753 1.348", "O -0.027 -1.682 -0.303", "Si 1.064 -1.372 -1.521", "O -0.088 -1.403 -2.807", "O 1.932 -2.744 -2.021", "N 1.581 0.233 -1.895", "Si 2.829 1.183 -1.180", "O 1.452 0.794 3.055", "C -0.744 1.825 0.393", "N -1.937 2.027 -0.492", "C -2.533 0.696 -0.841", "C -2.956 2.856 0.229", "C -1.516 2.729 -1.747", "O -1.189 0.616 3.677", "O 2.492 -1.275 -0.128", "O 1.634 -4.878 -0.294", "H 2.051 -1.425 0.918", "H -1.343 -0.739 2.595", "H 0.380 -4.251 0.801", "H -0.773 -2.077 -2.696", "H 1.616 -3.081 -2.873", "H 1.055 0.688 -2.638", "H 2.614 1.517 0.252", "H 2.814 2.480 -1.918", "H 4.199 0.628 -1.324", "H 1.642 1.408 2.329", "H -0.314 2.806 0.626", "H -1.072 1.323 1.308", "H -0.018 1.206 -0.143", "H -2.808 0.185 0.088", "H -1.783 0.111 -1.385", "H -3.418 0.865 -1.466", "H -2.502 3.821 0.485", "H -3.819 3.002 -0.433", "H -3.257 2.323 1.138", "H -1.089 3.701 -1.475", "H -2.398 2.863 -2.385", "H -0.766 2.112 -2.254", "H -1.257 0.329 4.600", "H -0.223 0.788 3.529", "H 3.209 -1.910 -0.264", "H 1.426 -0.112 2.624", "H 2.472 -5.021 0.172", "H 1.813 -4.136 -0.921"], "intermediate 1": ["O 2.522 -2.942 -0.020", "Si 1.125 -2.254 0.543", "O 1.348 -1.794 2.101", "O -0.080 -3.368 0.626", "O 0.730 -1.038 -0.424", "Si 1.075 -0.301 -1.972", "O -0.377 -0.954 -2.578", "O 1.348 0.423 -3.582", "N 1.108 1.292 -1.213", "Si 0.798 2.785 -2.031", "O 3.731 1.268 -0.074", "C -1.021 1.121 2.014", "N -2.323 0.588 1.494", "C -2.536 -0.801 2.015", "C -3.443 1.472 1.951", "C -2.288 0.555 -0.005", "O 3.186 0.179 2.387", "O 2.516 -1.216 -2.081", "O -1.815 -2.909 -1.416", "H 2.772 -2.487 -0.860", "H 2.041 -1.099 2.242", "H -0.756 -3.284 -0.096", "H -0.522 -0.751 -3.513", "H 2.226 0.805 -3.717", "H 0.791 1.282 -0.245", "H 0.616 3.824 -0.979", "H -0.433 2.791 -2.866", "H 1.932 3.213 -2.888", "H 4.263 0.644 -0.591", "H -0.217 0.452 1.689", "H -0.870 2.127 1.606", "H -1.071 1.153 3.108", "H -2.543 -0.766 3.111", "H -1.720 -1.438 1.658", "H -3.497 -1.170 1.637", "H -4.385 1.071 1.559", "H -3.457 1.478 3.048", "H -3.267 2.483 1.565", "H -2.141 1.578 -0.371", "H -3.243 0.154 -0.364", "H -1.458 -0.084 -0.316", "H 4.031 -0.128 2.750", "H 3.409 0.558 1.498", "H 2.969 -1.153 -2.932", "H 2.858 1.300 -0.544", "H -2.618 -2.495 -1.066", "H -1.316 -2.168 -1.856"], "saddle 2": ["O 1.192 -2.676 -0.707", "Si 0.716 -1.194 -1.172", "O -0.812 -1.120 -1.740", "O 1.584 -0.637 -2.461", "O 0.914 -0.215 0.120", "Si 1.321 -0.325 1.751", "O 2.809 0.272 2.289", "O 0.588 1.234 2.122", "N 2.186 -2.017 1.504", "Si 2.187 -3.213 2.776", "O -2.796 -1.031 0.071", "C -1.199 4.516 -1.855", "N -0.809 3.091 -1.605", "C -1.715 2.499 -0.568", "C -0.932 2.308 -2.878", "C 0.609 3.038 -1.120", "O 0.213 -1.162 2.743", "O -1.743 -2.849 1.754", "O -0.633 -4.544 -0.128", "H 1.662 -2.508 0.339", "H -1.561 -1.083 -1.087", "H 2.545 -0.757 -2.427", "H 2.757 1.214 2.508", "H -0.241 1.382 1.648", "H 3.151 -1.839 1.212", "H 3.305 -4.162 2.513", "H 0.928 -3.991 2.774", "H 2.404 -2.651 4.134", "H -3.637 -1.365 -0.276", "H -1.102 5.074 -0.916", "H -0.530 4.932 -2.617", "H -2.238 4.537 -2.207", "H -2.746 2.543 -0.939", "H -1.416 1.460 -0.398", "H -1.615 3.082 0.355", "H -0.255 2.745 -3.622", "H -0.659 1.267 -2.673", "H -1.971 2.368 -3.224", "H 0.682 3.625 -0.197", "H 0.872 1.993 -0.925", "H 1.256 3.464 -1.896", "H -2.484 -1.724 0.716", "H -0.379 -0.560 3.216", "H -0.986 -2.323 2.100", "H -1.343 -3.506 1.135", "H 0.073 -3.893 -0.393", "H -0.155 -5.296 0.250"], "intermediate 2": ["O -1.221 0.252 -1.307", "Si -0.354 1.585 -1.379", "O -1.238 2.906 -1.845", "O 0.933 1.520 -2.420", "O 0.355 1.924 0.067", "Si -0.017 2.042 1.677", "O 0.909 1.271 2.840", "O 0.780 3.550 1.953", "N -0.930 0.205 1.542", "Si -2.294 -0.136 2.637", "O -3.404 2.896 -0.100", "C 3.163 -3.180 -0.001", "N 2.290 -2.032 -0.404", "C 0.849 -2.435 -0.298", "C 2.549 -0.863 0.498", "C 2.594 -1.644 -1.820", "O -1.574 2.595 2.030", "O -3.827 0.357 -1.098", "O -0.964 -1.568 -3.213", "H -1.203 0.077 0.544", "H -2.060 3.029 -1.312", "H 0.760 1.170 -3.305", "H 1.581 1.854 3.222", "H 0.672 4.190 1.237", "H -0.181 -0.478 1.690", "H -2.464 -1.609 2.713", "H -3.521 0.466 2.085", "H -1.986 0.379 3.987", "H -3.686 1.989 -0.370", "H 2.963 -4.023 -0.672", "H 4.211 -2.867 -0.082", "H 2.925 -3.452 1.034", "H 0.643 -2.709 0.743", "H 0.228 -1.585 -0.601", "H 0.678 -3.291 -0.961", "H 1.906 -0.034 0.187", "H 2.313 -1.159 1.527", "H 3.605 -0.583 0.411", "H 2.386 -2.503 -2.469", "H 1.958 -0.795 -2.091", "H 3.652 -1.364 -1.884", "H -2.849 2.757 0.698", "H -1.582 3.507 2.358", "H -4.086 -0.323 -0.459", "H -2.823 0.274 -1.185", "H -1.579 -1.292 -3.907", "H -1.060 -0.872 -2.497"], "saddle 3": ["O 0.089 -1.401 -2.131", "Si 0.311 0.168 -2.218", "O -0.362 0.836 -3.577", "O 1.895 0.650 -2.217", "O -0.298 0.971 -0.911", "Si -1.646 1.342 -0.076", "O -1.646 1.147 1.567", "O -1.611 3.030 -0.078", "N -1.767 -1.080 0.152", "Si -3.365 -1.765 0.319", "O -3.000 -0.027 -3.503", "C 2.432 1.955 1.154", "N 2.486 0.755 2.050", "C 1.530 0.941 3.190", "C 2.101 -0.469 1.275", "C 3.876 0.592 2.586", "O -3.071 1.039 -0.887", "O -1.896 -2.548 -3.381", "O 1.135 -3.184 -0.499", "H -1.236 -1.408 -0.667", "H -1.311 0.592 -3.702", "H 2.486 0.190 -2.829", "H -1.555 1.985 2.045", "H -1.365 3.445 -0.917", "H -1.166 -1.223 0.966", "H -4.015 -1.794 -1.009", "H -4.159 -0.952 1.270", "H -3.326 -3.158 0.846", "H -2.752 -0.981 -3.450", "H 2.705 2.840 1.741", "H 3.140 1.807 0.331", "H 1.414 2.052 0.763", "H 0.521 1.052 2.778", "H 1.585 0.058 3.837", "H 1.822 1.841 3.745", "H 2.147 -1.334 1.946", "H 1.084 -0.333 0.894", "H 2.803 -0.592 0.443", "H 4.140 1.495 3.149", "H 3.896 -0.287 3.240", "H 4.561 0.455 1.740", "H -3.115 0.258 -2.572", "H -3.602 1.837 -1.038", "H -2.293 -3.181 -2.764", "H -1.112 -2.145 -2.885", "H 0.750 -2.473 -1.095", "H 0.764 -2.997 0.375"], "the products' complex": ["O -0.691 -2.729 -1.459", "Si -0.778 -2.089 -0.007", "O -0.759 -3.291 1.126", "O -2.163 -1.243 0.313", "O 0.485 -1.059 0.263", "Si 1.981 -0.695 -0.295", "O 2.892 -2.056 -0.391", "O 1.874 0.050 -1.749", "N 1.690 0.813 3.190", "Si 0.742 -0.530 3.791", "O -2.361 -4.621 -2.278", "C -1.083 1.985 1.117", "N -0.834 2.838 -0.090", "C -1.708 4.054 -0.035", "C 0.605 3.259 -0.115", "C -1.149 2.051 -1.327", "O 2.721 0.335 0.716", "O 0.025 -1.059 -3.374", "O 1.638 -3.927 -1.915", "H 2.547 1.002 3.715", "H -0.860 -3.044 2.056", "H -2.307 -0.421 -0.177", "H 2.533 -2.779 -0.969", "H 1.241 -0.334 -2.414", "H 1.178 1.695 3.111", "H 0.534 -0.487 5.263", "H 1.454 -1.787 3.461", "H -0.577 -0.491 3.122", "H -2.109 -5.421 -1.794", "H -2.145 1.718 1.141", "H -0.468 1.084 1.034", "H -0.811 2.558 2.011", "H -1.475 4.609 0.882", "H -1.503 4.671 -0.918", "H -2.755 3.730 -0.030", "H 1.232 2.362 -0.131", "H 0.776 3.862 -1.014", "H 0.809 3.849 0.787", "H -2.197 1.732 -1.277", "H -0.986 2.694 -2.201", "H -0.486 1.182 -1.366", "H -1.733 -3.915 -1.946", "H 2.317 0.509 1.622", "H 0.400 -1.584 -4.096", "H -0.301 -1.729 -2.698", "H 1.839 -3.827 -2.858", "H 0.727 -3.526 -1.795"]}, "run_times": ["search by a learned potential (OrbMol-v2) plus a model of solvation (47 atoms): 1,099 s on 32 vCPUs (AMD EPYC).", "convergence of saddles, with the descents to their ends, by B3LYP-D4 in C-PCM water, in PySCF, 5 runs (47 atoms): 2,226 to 3,456 s each on 16 vCPUs (AMD EPYC, Intel Xeon).", "relaxation of the lowest candidates by B3LYP-D4 in C-PCM water, in PySCF, 4 runs (47 atoms): 1,339 to 1,671 s each on 16 vCPUs (AMD EPYC, Intel Xeon).", "vibrations by B3LYP-D4 in C-PCM water, in PySCF, 14 runs (47 atoms): 1,404 to 3,563 s each on 32 vCPUs (AMD EPYC, Intel Xeon).", "def2-TZVPD single points in PySCF, in four functionals in SMD water, and in ωB97M-V also in C-PCM and a vacuum, 10 runs (47 atoms): 1,262 to 2,179 s each on 16 vCPUs (AMD EPYC).", "search by a learned potential (OrbMol-v2) plus a model of solvation, 3 runs (15 to 28 atoms): 152 to 2,044 s each on 16 vCPUs (AMD EPYC).", "relaxation of the lowest candidates by B3LYP-D4 in C-PCM water, in PySCF, 3 runs (15 to 28 atoms): 308 to 419 s each on 8 vCPUs (AMD EPYC, Intel Xeon).", "vibrations by B3LYP-D4 in C-PCM water, in PySCF, 3 runs (15 to 28 atoms): 172 to 659 s each on 16 vCPUs (AMD EPYC).", "search by a learned potential (OrbMol-v2) plus a model of solvation, 2 runs (3 to 7 atoms): 10 to 22 s each on 4 vCPUs (AMD EPYC).", "relaxation of the lowest candidates by B3LYP-D4 in C-PCM water, in PySCF, 2 runs (3 to 7 atoms): 17 to 19 s each on 4 vCPUs (AMD EPYC).", "vibrations by B3LYP-D4 in C-PCM water, in PySCF, 2 runs (3 to 7 atoms): 7 to 32 s each on 4 vCPUs (AMD EPYC).", "def2-TZVPD single points in PySCF, in four functionals in SMD water, and in ωB97M-V also in C-PCM and a vacuum, 5 runs (3 to 28 atoms): 18 to 758 s each on 4 vCPUs (AMD EPYC)."]}